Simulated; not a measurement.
{"formula": "ScMgAgGa", "space_group": "F-43m", "property": "relaxed structure and formation energy", "method": {"name": "r²SCAN", "program": "dft", "known_error": "On alloys and other crystals with few anions or none in our tests, it missed measured formation enthalpies by 0.05 eV per atom and volumes by 1.5% on average. Its competing phases and elements may have used any of our builds. Put on one zero, their energies agreed within 0.13 meV per atom in nine of ten, but about one magnetic run in fifty ended in another state."}, "notes": ["A learned potential took the relaxation's first steps, and DFT finished it. No distortion of lower symmetry was looked for, except any that an order of spins or orbitals brings, so the crystal may be unstable against one.", "The hull is built from a list of measured and predicted phases of these elements, in the same method. Most of those were relaxed by a learned potential and then loosely by DFT, which in a few left the potential's cell as it was.", "In our tests the cohesive energies of 22 transition metals missed by 0.4 eV per atom on average, and a compound carries its elements' errors in proportion.", "The states at the Fermi level are averaged over about 0.1 eV.", "The formation energy is relative to hcp Sc (ferromagnetic in r²SCAN, unlike the real metal; the moments lower that metal by about 40 meV per Sc atom), hcp Mg, fcc Ag and α-Ga.", "Our list of phases has no other structure of this formula, so none was compared."], "structure": {"cell": {"a": 6.661}, "sites": [["Sc", "4a", 0, 0, 0], ["Mg", "4b", 0.5, 0.5, 0.5], ["Ag", "4c", 0.25, 0.25, 0.25], ["Ga", "4d", 0.75, 0.75, 0.75]], "relaxed_in": "r²SCAN", "before_relaxation": {"source": "a calculated one from the Open Quantum Materials Database", "space_group": "F-43m", "cell": {"a": 6.704}, "sites": [["Sc", "4a", 0, 0, 0], ["Mg", "4b", 0.5, 0.5, 0.5], ["Ag", "4c", 0.25, 0.25, 0.25], ["Ga", "4d", 0.75, 0.75, 0.75]]}}, "values": {"formation_energy_eV_per_atom": -0.397, "energy_above_hull_meV_per_atom": 50, "cohesive_energy_eV_per_atom": 3.26, "band_gap_eV": 0.0, "states_at_fermi_level_per_eV_per_atom": 0.33, "unenhanced_sommerfeld_coefficient_mJ_per_K2_per_mol_of_atoms": 0.79, "density_g_per_cm3": 5.55, "volume_Å3_per_atom": 18.47, "magnetic_order": "none", "dimensions_of_bonding": 3, "is_polar": false, "nearest_neighbours_Å": {"Mg–Ag": 2.88, "Sc–Ag": 2.88, "Sc–Ga": 2.88}, "neighbours": {"Sc": "4 Ag at 2.88 Å, 4 Ga at 2.88 Å and 6 Mg at 3.33 Å", "Mg": "4 Ag at 2.88 Å, 4 Ga at 2.88 Å and 6 Sc at 3.33 Å", "Ag": "4 Sc at 2.88 Å, 4 Mg at 2.88 Å and 6 Ga at 3.33 Å", "Ga": "4 Sc at 2.88 Å, 4 Mg at 2.88 Å and 6 Ag at 3.33 Å"}, "lowest_mixture_of_other_formulas": [{"formula": "MgAg", "space_group": "Pm-3m", "share_of_atoms": 0.5, "formation_energy_eV_per_atom": -0.211, "structure_is_from": "the Materials Project"}, {"formula": "ScGa", "space_group": "Cmcm", "share_of_atoms": 0.5, "formation_energy_eV_per_atom": -0.683, "structure_is_from": "the Materials Project"}], "energy_above_that_mixture_meV_per_atom": 50}, "notes_on_the_results": {"notes": ["No lower state came from starting with parallel or opposed spins."]}, "run_times": {"relaxation_and_ground_state": ["The learned potential PET-MAD, first guess at the structure, which DFT may not use (4 atoms): 16 s on 4 vCPUs (Intel Xeon).", "r²SCAN single point, 8 runs: from 5 s (4 atoms, 5×5×5 k-mesh, spin-polarised) to 18 s (8 atoms, 256 k-points, spin-polarised, light settings) on 4 vCPUs (AMD EPYC), summing to 67 s.", "r²SCAN relaxation, 2 runs (4 atoms, 4 steps): 8 s (8×8×8 k-mesh) and 14 s (14×14×14 k-mesh) on 4 vCPUs (AMD EPYC).", "r²SCAN single point with band energies (4 atoms, 9×9×9 k-mesh, bands at 108 k-points): 9 s on 4 vCPUs (AMD EPYC).", "Together these used 7.6 vCPU-minutes."]}}